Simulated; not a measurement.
{"title": "Dissociative adsorption, on bare monoclinic WO₃(001): AlMe₃ monomer dissociates at its bond to Me", "sort": "dissociative adsorption", "process": "Steps of this sort occur in chemical vapour and atomic layer deposition. These molecules and this surface are one of many combinations that were calculated for comparison, and need not be a working process.", "equation": "AlMe₃ → AlMe₂* + Me*", "notation": "A star marks what is bound to the surface. Me is methyl. AlMe₃ arrives as a monomer. Such compounds can form dimers or chains, and the energies leave out what it takes to part those.", "surface": "bare monoclinic WO₃(001)", "molecules": ["AlMe₃, trimethylaluminium (TMA)"], "series": [{"series": "on several surfaces: AlMe₃ monomer dissociates at its bond to Me", "what_changes": "the surface", "here": "bare monoclinic WO₃(001)"}, {"series": "on bare monoclinic WO₃(001): MMe₃ dissociates at its bond to Me", "what_changes": "the central atom M", "here": "Al (monomer)"}], "method": {"slab": "The slab was cut from the bulk crystal, with 4 layers of octahedra, of which the lowest 2 are held. Half of the outer W keep their upright O. Its back is bare and relaxed. The cell has r²SCAN+rVV10's own lattice constants. The crystal's relaxed lattice is up to 2.5% from the measured one (Acta Cryst. B 25, 1420), and the slab's W planes lie 3 to 4% further apart than in that relaxed crystal. For this record DFT relaxed all but the 64 held atoms of the slab's 128 (W₃₂O₉₆), in a periodic cell of 10.42 by 10.42 Å at 90° (1.08 nm²) that is 32.5 Å high.", "dft": "Plane-wave PAW DFT in our DFT code, with a cutoff of 540 eV (around which the plane waves fade out), a 2×2 mesh of k-points shifted from Γ by 0.5 and 0.5 of a step, Gaussian smearing of 0.01 eV and a dipole correction. Each gas is one molecule in a box, at the same cutoff. Structures were converged on r²SCAN+rVV10's own forces, to 0.03 eV/Å unless a doubt says otherwise, by our optimiser, in which a learned potential only chooses the next point. Each energy is then a single point with a search for lower electronic states, magnetic ones included. The values in HSE06-D3(BJ), rev-vdW-DF2, RPBE and ωB97M-V are such single points on r²SCAN+rVV10's structures, and not those methods' own minima or saddles. RPBE has no dispersion term, so can put a state that dispersion binds, as it does a large adsorbed molecule, far too high. The values on a finer k-mesh are single points on the same structures.", "search": "Paths were searched with the potential PET-MAD (PET-MAD-S 1.6, learned from r²SCAN without spin), with D3(BJ) added. From 10 choices of reacting atoms it relaxed 224 poses with the bonds half made, tried to climb from 32 of them to saddles, and drove the bonds from 20 other starts, and found 12 paths, repeats included. The choices were of these sorts: with the molecule's Al brought to an O atom bonded to one W, and its C to a W atom bonded to five O; with the molecule's Al brought to an O atom bonded to two W, and its C to a W atom bonded to five O, across the bond between those; with the molecule's Al brought to an O atom bonded to two W, and its C to a W atom bonded to five O. A second learned potential made 187 further searches for saddles and relaxed 200 poses of the adsorbed gas. 2 of the lowest paths were then tried in DFT. The record gives one that runs downhill from the gas if there is one, and otherwise the lowest, preferring those without side reactions. Each saddle has a negative curvature in DFT, and was followed down on both sides. A lower path, or another reaction altogether, may exist. Any barrier between the gas and the path's start wasn't searched for in DFT.", "zero_point_terms": "They are harmonic, from the vibrations of 20 atoms at and around the reacting bonds, with all the others held. Each is for r²SCAN+rVV10's own states, and needn't suit a method whose value is between others.", "warnings": "The optimiser's points go through the program's interface for dynamics, which can warn of a trajectory's energy whenever the search jumps to an unrelated structure. A real change of electronic state at a given structure shows against its single point, and is then listed as a doubt."}, "known_errors": ["This sort of step missed our check against measurements. Against 2 measured activation energies of water's and methanol's sticking on Si(001), with zero-point terms added, r²SCAN+rVV10 was off by 0.45 eV on average (123% of their mean size), and too low in each. On the same structures the error was 0.27 eV (74%) in HSE06-D3(BJ), 0.33 eV (92%) in rev-vdW-DF2, 0.15 eV (40%) in RPBE. An apparent activation energy of sticking is only a rough measure of the saddle's energy from the gas. No precursor was checked.", "In 97 random steps of this kind, searched with one potential, a second search with twice the tries found a path more than 0.1 eV lower, or one with no barrier, in 16, where barriers averaged 0.9 eV. Three slower ones hadn't ended, and neither search can find a mechanism that wasn't among its routes.", "On our structures, mostly of non-metals, VASP's single points repeated 133 of r²SCAN+rVV10's barriers to 0.008 eV on average (1% of their mean size), and 159 reaction energies to 0.012 eV (1%). A finer k-mesh moved such values by under 0.01 eV on average (under 1%), and by 0.17 eV at most.", "Energies are electronic ones, extrapolated to no smearing, with no zero-point, thermal or entropy terms and no spin–orbit coupling. They hold for this slab and coverage, and the slab's size wasn't varied for this case."], "doubts": ["Some of these results are doubtful; see the notes after them."], "reacting_bonds": {"site_and_mechanism": "with the molecule's Al brought to an O atom bonded to two W, and its C to a W atom bonded to five O, across the bond between those", "bonds_to_form": ["Al129–O124", "C130–W108"], "bonds_to_break": ["Al129–C130"], "bonds_free_to_break_or_stay": ["O124–W108"]}, "outcome": "Two saddles were found on the path.", "values": [{"quantity": "barrier", "definition": "The energy of saddle 2 less that of the adsorbed complex. It's the path's largest rise from a minimum to a later saddle. The path itself starts 0.05 eV above the latter, and no barrier between those two was calculated.", "eV": {"r²SCAN+rVV10": 0.62, "HSE06-D3(BJ)": 0.76, "rev-vdW-DF2": 0.69, "RPBE": 1.23, "r²SCAN+rVV10 on a finer k-mesh": 0.64}, "agreement": "The slab's 3 methods with dispersion span 0.14 eV, or 23% of r²SCAN+rVV10's value.", "zero_point_term_to_add_eV": {"r²SCAN+rVV10": 0.05}}, {"quantity": "saddle's energy from the gas", "definition": "The energy of saddle 2 less that of the reactants apart. It's negative where the saddle lies below the gas's level.", "eV": {"r²SCAN+rVV10": -0.65, "HSE06-D3(BJ)": -0.37, "rev-vdW-DF2": -0.35, "RPBE": 1.26, "r²SCAN+rVV10 on a finer k-mesh": -0.66}, "agreement": "The slab's 3 methods with dispersion agree on the sign, and span 0.30 eV, or 46% of r²SCAN+rVV10's value. RPBE, without dispersion, has the opposite sign to r²SCAN+rVV10.", "zero_point_term_to_add_eV": {"r²SCAN+rVV10": 0.09}}, {"quantity": "reverse barrier", "definition": "The energy of saddle 1 less that of intermediate 1. It's the largest such rise on the way back from the path's end.", "eV": {"r²SCAN+rVV10": 0.44, "HSE06-D3(BJ)": 0.48, "rev-vdW-DF2": 0.43, "RPBE": 0.41, "r²SCAN+rVV10 on a finer k-mesh": 0.44}, "agreement": "The slab's 3 methods with dispersion span 0.05 eV, or 11% of r²SCAN+rVV10's value.", "zero_point_term_to_add_eV": {"r²SCAN+rVV10": -0.05}}, {"quantity": "largest rise", "definition": "Each method's own largest rise from one state to a later one, between the reactants and the products, among the states that it calculated. In r²SCAN+rVV10 it's from the adsorbed complex to saddle 2.", "eV": {"r²SCAN+rVV10": 0.62, "HSE06-D3(BJ)": 0.76, "rev-vdW-DF2": 0.69, "RPBE": 1.28, "r²SCAN+rVV10 on a finer k-mesh": 0.64}, "agreement": "The slab's 3 methods with dispersion span 0.14 eV, or 23% of r²SCAN+rVV10's value.", "zero_point_term_to_add_eV": {"r²SCAN+rVV10": 0.05}}, {"quantity": "adsorption energy", "definition": "The energy of the adsorbed complex less that of the reactants apart. It's negative where the gas binds, before it reacts. Only places near the reacting sites were searched.", "eV": {"r²SCAN+rVV10": -1.27, "HSE06-D3(BJ)": -1.12, "rev-vdW-DF2": -1.04, "RPBE": 0.04, "r²SCAN+rVV10 on a finer k-mesh": -1.29}, "agreement": "The slab's 3 methods with dispersion agree on the sign, and span 0.23 eV, or 18% of r²SCAN+rVV10's value. RPBE, without dispersion, has the opposite sign to r²SCAN+rVV10.", "zero_point_term_to_add_eV": {"r²SCAN+rVV10": 0.05}}, {"quantity": "reaction energy", "definition": "The energy of the path's end less that of the reactants apart. It's negative where the step releases energy. The product is the minimum in which this path ends, and may not be the lowest.", "eV": {"r²SCAN+rVV10": -0.76, "HSE06-D3(BJ)": -0.44, "rev-vdW-DF2": -0.4, "RPBE": 1.28, "r²SCAN+rVV10 on a finer k-mesh": -0.77}, "agreement": "The slab's 3 methods with dispersion agree on the sign, and span 0.36 eV, or 47% of r²SCAN+rVV10's value. RPBE, without dispersion, has the opposite sign to r²SCAN+rVV10.", "zero_point_term_to_add_eV": {"r²SCAN+rVV10": 0.11}}, {"quantity": "reaction energy to the lowest product found", "definition": "The same equation's energy, to the lowest product found, which DFT relaxed from a like state that this or another case had reached on the same face. This case's series take this value. In it O121 is bonded to Al129, W107 and W116; O125 is bonded to C134 and W118; O128 is bonded to W116 and Al129; Al129 is bonded to O128, O121, C130 and C138; C134 is bonded to H137, H136, H135 and O125.", "eV": {"r²SCAN+rVV10": -2.34, "HSE06-D3(BJ)": -2.04, "rev-vdW-DF2": -2.18, "RPBE": -0.55, "r²SCAN+rVV10 on a finer k-mesh": -2.58}, "agreement": "The slab's 3 methods with dispersion agree on the sign, and span 0.30 eV, or 13% of r²SCAN+rVV10's value. RPBE, without dispersion, has the same sign as r²SCAN+rVV10."}], "rate_constants": {"about": "log₁₀ of rates in s⁻¹ over one saddle at one site, by harmonic transition-state theory. Each takes its method's energies, and r²SCAN+rVV10's quantum vibrations of the atoms that the zero-point terms cover, with those under 50 cm⁻¹ raised to that. The spread is that of the methods with dispersion. It isn't the whole error, since tunnelling, other paths, anharmonic motion and the other atoms' entropy are left out. None is given where a barrier is too low for the theory, or from a molecule that the method binds by under 3kT. They haven't been checked against measurements, and aren't rates of growth or etching.", "tables": [{"of": "From the gas over saddle 2. It's for a free site and an ideal gas at 1 Torr, and holds while adsorbed molecules mostly desorb again. None is given where they would mostly fill the site.", "rates": [{"celsius": 200, "log10_per_second": {"r²SCAN+rVV10": null, "HSE06-D3(BJ)": 1.5, "rev-vdW-DF2": 1.3, "RPBE": -15.9}}, {"celsius": 300, "log10_per_second": {"r²SCAN+rVV10": 3.5, "HSE06-D3(BJ)": 1.0, "rev-vdW-DF2": 0.8, "RPBE": -13.4}, "spread_in_decades": 2.7}, {"celsius": 400, "log10_per_second": {"r²SCAN+rVV10": 2.8, "HSE06-D3(BJ)": 0.7, "rev-vdW-DF2": 0.5, "RPBE": -11.6}, "spread_in_decades": 2.3}]}, {"of": "From the adsorbed complex over saddle 2. The molecule can desorb instead, so this doesn't rank gases by how readily they react.", "rates": [{"celsius": 100, "log10_per_second": {"r²SCAN+rVV10": 2.5, "HSE06-D3(BJ)": 0.6, "rev-vdW-DF2": 1.5, "RPBE": null}, "spread_in_decades": 1.9}, {"celsius": 200, "log10_per_second": {"r²SCAN+rVV10": 4.3, "HSE06-D3(BJ)": 2.9, "rev-vdW-DF2": 3.5, "RPBE": null}, "spread_in_decades": 1.4}, {"celsius": 300, "log10_per_second": {"r²SCAN+rVV10": 5.5, "HSE06-D3(BJ)": 4.3, "rev-vdW-DF2": 4.9, "RPBE": null}, "spread_in_decades": 1.2}, {"celsius": 400, "log10_per_second": {"r²SCAN+rVV10": 6.3, "HSE06-D3(BJ)": 5.3, "rev-vdW-DF2": 5.8, "RPBE": null}, "spread_in_decades": 1.0}]}, {"of": "Backwards from intermediate 1 over saddle 1.", "rates": [{"celsius": 100, "log10_per_second": {"r²SCAN+rVV10": 7.2, "HSE06-D3(BJ)": 6.6, "rev-vdW-DF2": 7.4, "RPBE": 7.6}, "spread_in_decades": 0.8}, {"celsius": 200, "log10_per_second": {"r²SCAN+rVV10": 8.4, "HSE06-D3(BJ)": 7.9, "rev-vdW-DF2": 8.5, "RPBE": 8.7}, "spread_in_decades": 0.6}, {"celsius": 300, "log10_per_second": {"r²SCAN+rVV10": 9.2, "HSE06-D3(BJ)": 8.8, "rev-vdW-DF2": 9.3, "RPBE": 9.4}, "spread_in_decades": 0.5}, {"celsius": 400, "log10_per_second": {"r²SCAN+rVV10": 9.7, "HSE06-D3(BJ)": 9.4, "rev-vdW-DF2": 9.8, "RPBE": 9.9}, "spread_in_decades": 0.4}]}]}, "notes": ["HSE06-D3(BJ)'s values are less sure, since the program warned of the surface before the step, saddle 1, intermediate 1, saddle 2, the path's end and the adsorbed complex (dispersion reference change)."], "states": {"about": "All of these are r²SCAN+rVV10's, unless a key names another method. An atom's number is its place in the cell, and a bonded neighbour is any atom within about 1.3 times the sum of the covalent radii, which at a saddle can be a mere contact. Energies count from the surface before the step, with any arriving gas far away. An imaginary wavenumber is from DFT's curvature along a direction that the optimiser's model gave, so its size is a lower limit. A slab's gap and edges are those of the whole thin slab at its k-points, surface states and underside included, so they aren't the material's own. Those points omit Γ, so they can overstate even the slab's gap, and serve only to compare states. Where a molecule has no bound empty level, its LUMO is a state of its box. The dipole is the whole cell's, and is positive where its positive end is on top.", "in_order": [{"state": "the surface before the step", "is": "a minimum", "lengths_Å": {"O124–W108": 1.92}, "bonded_neighbours_Å": {"W108": "O96 1.73, O102 1.85, O122 1.87, O106 1.90, O124 1.92", "O124": "W118 1.88, W108 1.92"}, "bader_charges_e": {"W108": 3.13, "O124": -1.11}, "gap_eV": {"r²SCAN+rVV10": 2.05, "HSE06-D3(BJ)": 2.95}, "band_edges_from_the_vacuum_eV": {"r²SCAN+rVV10": {"highest_filled": -8.37, "lowest_empty": -6.32}, "HSE06-D3(BJ)": {"highest_filled": -9.12, "lowest_empty": -6.17}}, "dipole_e_Å": -0.01}, {"state": "the arriving gas", "is": "a molecule of AlC₃H₉", "lengths_Å": {"Al129–C130": 1.95}, "bonded_neighbours_Å": {"Al129": "C130 1.95, C134 1.95, C138 1.95", "C130": "H133 1.09, H132 1.09, H131 1.10, Al129 1.95"}, "bader_charges_e": {"Al129": 2.35, "C130": -0.75}, "homo_lumo_gap_eV": {"r²SCAN+rVV10": 5.74, "HSE06-D3(BJ)": 6.39}}, {"state": "the adsorbed complex", "is": "a minimum off the path, the lowest that was found with the gas whole, which may lie at another site", "energy_eV": -1.27, "lengths_Å": {"Al129–C130": 2.01, "Al129–O127": 1.93, "H131–W110": 2.37}, "bonded_neighbours_Å": {"W110": "O94 1.74, O111 1.84, O119 1.87, O103 1.92, O114 1.94", "O127": "W115 1.73, Al129 1.93", "Al129": "O127 1.93, C134 1.96, C138 1.97, C130 2.01", "C130": "H132 1.09, H133 1.09, H131 1.10, Al129 2.01", "H131": "C130 1.10"}, "bader_charges_e": {"W110": 3.12, "O127": -1.06, "Al129": 2.41, "C130": -0.66, "H131": -0.07, "sum over the atoms from the gas": 0.19}, "gap_eV": {"r²SCAN+rVV10": 0.04, "HSE06-D3(BJ)": 0.58}, "dipole_e_Å": -0.14, "other_bonds_since_the_reactants": "O127–Al129 formed"}, {"state": "the path's start", "is": "a minimum", "energy_eV": -1.23, "lengths_Å": {"Al129–O124": 3.75, "C130–W108": 3.93, "Al129–C130": 1.98, "O124–W108": 1.92}, "other_bonds_since_the_reactants": "O125–Al129 formed"}, {"state": "saddle 1", "is": "a saddle", "energy_eV": -0.68, "lengths_Å": {"Al129–O124": 3.18, "C130–W108": 2.48, "Al129–C130": 2.19, "O124–W108": 1.95}, "angles_deg": {"C130–Al129–O124": 64, "W108–O124–Al129": 97, "Al129–C130–W108": 115, "O124–W108–C130": 83}, "imaginary_wavenumber_per_cm": 162, "bonded_neighbours_Å": {"W108": "O96 1.76, O106 1.85, O102 1.86, O122 1.94, O124 1.95, C130 2.48", "O124": "W118 1.81, W108 1.95", "Al129": "O125 1.87, C138 1.95, C134 1.95, C130 2.19", "C130": "H133 1.09, H131 1.10, H132 1.11, Al129 2.19, W108 2.48"}, "bader_charges_e": {"W108": 3.12, "O124": -1.08, "Al129": 2.42, "C130": -0.72, "sum over the atoms from the gas": 0.3}, "gap_eV": {"r²SCAN+rVV10": 0.51, "HSE06-D3(BJ)": 1.21}, "dipole_e_Å": 0.05, "other_bonds_since_the_reactants": "O125–Al129 formed"}, {"state": "intermediate 1", "is": "a minimum", "energy_eV": -1.12, "lengths_Å": {"Al129–O124": 3.49, "C130–W108": 2.28, "Al129–C130": 2.51, "O124–W108": 2.04}, "bonded_neighbours_Å": {"W108": "O96 1.80, O102 1.81, O106 1.84, O122 1.97, O124 2.04, C130 2.28", "O124": "W118 1.77, W108 2.04", "Al129": "O125 1.82, C134 1.94, C138 1.94, C130 2.51", "C130": "H131 1.09, H133 1.10, H132 1.10, W108 2.28, Al129 2.51"}, "bader_charges_e": {"W108": 3.07, "O124": -1.03, "Al129": 2.41, "C130": -0.46, "sum over the atoms from the gas": 0.43}, "gap_eV": {"r²SCAN+rVV10": 1.22, "HSE06-D3(BJ)": 1.94}, "dipole_e_Å": 0.35, "other_bonds_since_the_reactants": "O125–Al129 formed"}, {"state": "saddle 2", "is": "a saddle", "energy_eV": -0.65, "lengths_Å": {"Al129–O124": 2.34, "C130–W108": 2.23, "Al129–C130": 2.76, "O124–W108": 2.11}, "angles_deg": {"C130–Al129–O124": 62, "W108–O124–Al129": 121, "Al129–C130–W108": 101, "O124–W108–C130": 75}, "imaginary_wavenumber_per_cm": 113, "bonded_neighbours_Å": {"W108": "O102 1.80, O96 1.82, O106 1.83, O122 2.00, O124 2.11, C130 2.23", "O124": "W118 1.85, W108 2.11, Al129 2.34", "Al129": "O125 1.87, O124 2.34, C134 1.94, C138 1.94", "C130": "H131 1.09, H133 1.09, H132 1.10, W108 2.23"}, "bader_charges_e": {"W108": 3.04, "O124": -1.19, "Al129": 2.41, "C130": -0.45, "sum over the atoms from the gas": 0.53}, "gap_eV": {"r²SCAN+rVV10": 0.85, "HSE06-D3(BJ)": 1.55}, "dipole_e_Å": 0.2, "other_bonds_since_the_reactants": "O125–Al129 formed"}, {"state": "the path's end", "is": "a minimum", "energy_eV": -0.76, "lengths_Å": {"Al129–O124": 1.95, "C130–W108": 2.24, "Al129–C130": 2.78, "O124–W108": 1.93}, "bonded_neighbours_Å": {"W108": "O96 1.81, O106 1.84, O102 1.91, O124 1.93, O122 2.02, C130 2.24", "O124": "W108 1.93, W118 2.08, Al129 1.95", "Al129": "O125 1.93, O124 1.95, C134 1.94, C138 1.95", "C130": "H131 1.09, H132 1.09, H133 1.10, W108 2.24"}, "bader_charges_e": {"W108": 3.06, "O124": -1.33, "Al129": 2.44, "C130": -0.39, "sum over the atoms from the gas": 0.53}, "gap_eV": {"r²SCAN+rVV10": 0.69, "HSE06-D3(BJ)": 1.38}, "dipole_e_Å": 0.02, "other_bonds_since_the_reactants": "O125–Al129 formed"}]}, "structures": {"about": "Positions in Å of the reacting groups and the atoms that hold them, with the vacuum along +z. The slab is periodic in its plane, so two bonded atoms may be printed a cell apart. The minima and saddles are r²SCAN+rVV10's.", "the path's start": "O96 3.90 0.93 17.75; O102 5.67 2.09 19.60; O106 5.40 -0.50 19.71; W108 4.23 0.94 19.44; W118 1.64 -1.66 20.07; O122 3.13 2.32 20.09; O124 2.83 -0.23 20.03; O125 1.77 -2.00 21.76; Al129 3.02 -2.16 23.24; C130 3.87 -0.37 23.12; H131 4.56 -0.29 22.28; H132 4.46 -0.16 24.02; H133 3.12 0.43 23.04; C134 4.04 -3.68 22.42; H135 4.57 -3.22 21.58; H136 3.33 -4.45 22.10; H137 4.80 -4.16 23.03; C138 1.91 -2.59 24.80; H139 1.32 -3.50 24.63; H140 2.52 -2.77 25.69; H141 1.22 -1.78 25.04", "saddle 1": "O96 4.02 0.97 17.78; O102 5.77 2.12 19.56; O106 5.43 -0.55 19.62; W108 4.34 0.94 19.51; W118 1.66 -1.58 20.01; O122 3.18 2.42 20.01; O124 2.74 -0.15 19.75; O125 2.04 -1.68 21.73; Al129 3.02 -0.59 22.89; C130 4.43 0.82 21.99; H131 5.39 1.23 21.61; H132 4.94 0.21 22.76; H133 3.96 1.68 22.47; C134 4.03 -1.89 23.93; H135 4.66 -2.54 23.32; H136 3.35 -2.53 24.49; H137 4.70 -1.42 24.67; C138 1.65 0.60 23.59; H139 0.90 0.03 24.15; H140 2.05 1.36 24.26; H141 1.12 1.13 22.80", "saddle 2": "O96 3.85 0.81 17.79; O102 5.82 2.08 19.40; O106 5.53 -0.60 19.61; W108 4.47 0.89 19.50; W118 1.66 -1.67 19.88; O122 3.18 2.38 19.84; O124 2.90 -0.34 20.20; O125 1.64 -2.14 21.60; Al129 2.69 -0.86 22.46; C130 4.52 1.07 21.73; H131 5.18 1.89 22.03; H132 4.95 0.16 22.16; H133 3.55 1.31 22.17; C134 4.04 -2.00 23.26; H135 4.57 -2.62 22.53; H136 3.50 -2.69 23.92; H137 4.81 -1.49 23.85; C138 1.41 0.40 23.20; H139 0.60 -0.16 23.67; H140 1.84 1.06 23.96; H141 0.98 1.04 22.43", "the path's end": "O96 3.90 0.81 17.83; O102 5.75 1.99 19.45; O106 5.47 -0.63 19.75; W108 4.28 0.77 19.60; W118 1.67 -1.93 19.83; O122 3.10 2.40 19.77; O124 2.87 -0.31 20.34; O125 1.63 -2.14 21.57; Al129 2.60 -0.61 22.25; C130 4.45 1.39 21.74; H131 4.70 2.45 21.82; H132 5.24 0.82 22.25; H133 3.53 1.33 22.33; C134 3.97 -1.59 23.21; H135 4.51 -2.30 22.59; H136 3.46 -2.17 23.98; H137 4.72 -0.97 23.71; C138 1.16 0.48 22.99; H139 0.42 -0.18 23.43; H140 1.50 1.16 23.77; H141 0.66 1.11 22.25"}, "notes_on_the_results": {"doubts": ["The single point of the lowest product has a force of 0.09 eV/Å, where the run that made its structure had 0.01. That run had no spin, and the single point has moments.", "The program warned of the lowest product in HSE06-D3(BJ) (dispersion reference change, gap may close, unstable filling).", "The repeat by r²SCAN+rVV10 on a finer k-mesh moves the reaction energy to the lowest product found by over 0.15 eV."]}, "run_times": ["search for the step's paths with the learned potential PET-MAD and D3(BJ) (141 atoms): 9,885 s on 16 vCPUs (AMD EPYC).", "first guesses at the step's saddles with the learned potential PET-MAD and D3(BJ) (141 atoms): 929 s on 16 vCPUs (AMD EPYC).", "searches for saddles and their ends with a learned potential, and not DFT, 3 runs (141 atoms): 26 to 274 s each on one shared H100.", "turning groups about their bonds, with no energies: 3 s on 4 vCPUs (AMD EPYC).", "relaxations with a learned potential, and not DFT, 2 runs (141 atoms): 45 to 51 s each on one shared H100.", "checks of the proposed structures with the learned potential PET-MAD and D3(BJ), 2 runs (141 atoms): 41 to 451 s each on 8 vCPUs (AMD EPYC).", "r²SCAN+rVV10 relaxation in our DFT code, with the learned potential PET-MAD choosing the steps, 15 runs (128 to 141 atoms): 126 to 1,452 s each on 16 vCPUs (AMD EPYC, AMD EPYC 9755, Intel Xeon).", "r²SCAN+rVV10 single point in our DFT code, with a search for lower electronic states, 20 runs (128 to 141 atoms): 243 to 3,110 s each on 16 vCPUs (AMD EPYC, AMD EPYC 9755, Intel Xeon, Intel Xeon 6975P-C, Intel Xeon Platinum 8488C).", "r²SCAN+rVV10 relaxation of a molecule in our DFT code, with the learned potential PET-MAD choosing the steps (13 atoms): 27 s on 8 vCPUs (AMD EPYC).", "r²SCAN+rVV10 single point of a molecule in our DFT code, with a search for lower electronic states, 2 runs (13 atoms): 34 to 44 s each on 8 vCPUs (AMD EPYC, Intel Xeon).", "r²SCAN+rVV10 search for saddles and their ends in our DFT code, with the learned potential PET-MAD choosing the steps (141 atoms): 21,240 s on 16 vCPUs (Intel Xeon).", "search for the lowest product with the learned potential PET-MAD and D3(BJ) (141 atoms): 869 s on 16 vCPUs (AMD EPYC).", "relaxations with the learned potential PET-MAD and D3(BJ) (141 atoms): 166 s on 16 vCPUs (AMD EPYC).", "rev-vdW-DF2 single point in our DFT code, with a search for lower electronic states, 3 runs (128 to 141 atoms): 153 to 1,662 s each on 16 vCPUs (AMD EPYC, AMD EPYC 9755, Intel Xeon).", "RPBE single point in our DFT code, with a search for lower electronic states, 3 runs (128 to 141 atoms): 207 to 1,292 s each on 16 vCPUs (AMD EPYC 9755, Intel Xeon).", "HSE06-D3(BJ) single point in our DFT code, with a search for lower electronic states, 2 runs (141 atoms): 41 to 150 s each on one H100.", "r²SCAN+rVV10 single point in our DFT code, with a search for lower electronic states, 3 runs (128 to 141 atoms): 800 to 4,151 s each on 32 vCPUs (AMD EPYC 9755).", "rev-vdW-DF2 single point of a molecule in our DFT code, with a search for lower electronic states (13 atoms): 18 s on 8 vCPUs (AMD EPYC).", "RPBE single point of a molecule in our DFT code, with a search for lower electronic states (13 atoms): 9 s on 8 vCPUs (AMD EPYC).", "HSE06-D3(BJ) single point of a molecule in our DFT code, with a search for lower electronic states (13 atoms): 23 s on 8 vCPUs (AMD EPYC).", "HSE06-D3(BJ) single point in our DFT code, with a search for lower electronic states (128 atoms): 3,802 s on 16 vCPUs (Intel Xeon).", "rev-vdW-DF2 single points on 4 structures in our DFT code, with a search for lower electronic states (141 atoms): 3,222 s on 16 vCPUs (Intel Xeon).", "RPBE single points on 4 structures in our DFT code, with a search for lower electronic states (141 atoms): 1,160 s on 16 vCPUs (AMD EPYC).", "HSE06-D3(BJ) single points on 4 structures in our DFT code, with a search for lower electronic states (141 atoms): 145 s on one H100.", "r²SCAN+rVV10 single points on 4 structures in our DFT code, with a search for lower electronic states (141 atoms): 7,978 s on 32 vCPUs (AMD EPYC 9755).", "r²SCAN+rVV10 force constants by finite differences in our DFT code, 6 runs (128 to 141 atoms): 2,256 to 8,848 s each on 16 vCPUs (Intel Xeon, Intel Xeon 6975P-C).", "r²SCAN+rVV10 force constants by finite differences in our DFT code (13 atoms): 294 s on 8 vCPUs (AMD EPYC).", "ωB97M-V single point in our DFT code, with a search for lower electronic states (141 atoms): 149 s on one H100."]}